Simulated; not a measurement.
{"series": "Core levels after adsorption of BF3 on the bare nonpolar faces of hexagonal semiconductors", "what_changes": "the compound", "about": "These values are gathered from the members' own records, and the series may have further members that aren't given here. A pair of members is compared in the methods that have both. The methods disagree on it if two put it in opposite orders, each by more than any stated margin, and it's otherwise too close to tell if one is within that margin. Signs are counted likewise. A percentage is null where the mean size is within the margin. Agreement between methods doesn't show that they're right.", "quantities": [{"quantity": "B 1s binding energy from the clean face's vacuum level, in eV", "methods_and_checks": ["Plane-wave PAW DFT in VASP 6.6.1, as the difference of total energies with and without a core hole, corrected on a surface for the hole's periodic images. Each functional takes the same structure, which r²SCAN+rVV10 in our DFT code relaxed, mostly from a learned potential's proposal. Each element's binding energies are tied to one measured line, so the functionals' agreement on their size shows little, and it's their changes between members that test them. The runs have a frozen core, and on our test molecules r²SCAN's 2p shifts of Al, Si, P and S were on average 6 to 7% larger than all-electron PySCF's, by up to 0.6 eV, and some metals' were off by as large a share or more. A small shift whose initial- and final-state parts nearly cancel can be off by a larger one. A member with unlike atoms of an element gives the sort that its note names. Unless the quantity names an element, that atom can be of another element from one member to the next, as the one that binds comes first. Outside metals each face has its own zero, its vacuum level, so a change of binding energy between faces includes that of their potentials, and spectra wouldn't show it as it stands. Members can differ in their site and coverage, and their own records have the known errors."], "members": [{"member": "bare AlN(10-10)", "note": "1s of B in BF3, bonded to 3 F, and to N of the surface; its sort is unchecked against measurements", "r²SCAN": 199.18, "HSE06": 199.06, "PBEsol": 199.14}, {"member": "bare GaN(10-10)", "note": "1s of B in BF3, bonded to 3 F, and to N of the surface; its own record has a doubt; its sort is unchecked against measurements", "r²SCAN": 198.29, "HSE06": 198.16, "PBEsol": 198.25}], "agreement": {"margin": 0.1, "all methods": {"on_each_member's_sign": {"agree": 2, "disagree": 0}, "on_each_pair's_order": {"agree": 1, "disagree": 0}}, "HSE06 against r²SCAN": {"on_each_member's_sign": {"agree": 2, "disagree": 0}, "on_each_pair's_order": {"agree": 1, "disagree": 0}, "mean_difference": -0.125, "mean_absolute_difference_as_percent_of_the_mean_size": 0.1, "mean_absolute_difference_in_changes_between_members_as_percent_of_their_mean_size": 1.1}, "PBEsol against r²SCAN": {"on_each_member's_sign": {"agree": 2, "disagree": 0}, "on_each_pair's_order": {"agree": 1, "disagree": 0}, "mean_difference": -0.04, "mean_absolute_difference_as_percent_of_the_mean_size": 0.0, "mean_absolute_difference_in_changes_between_members_as_percent_of_their_mean_size": 0.0}}}, {"quantity": "shift from free BF3's B bonded to 3 F, in eV", "methods_and_checks": ["Plane-wave PAW DFT in VASP 6.6.1, as the difference of total energies with and without a core hole, corrected on a surface for the hole's periodic images. Each functional takes the same structure, which r²SCAN+rVV10 in our DFT code relaxed, mostly from a learned potential's proposal. Each element's binding energies are tied to one measured line, so the functionals' agreement on their size shows little, and it's their changes between members that test them. The runs have a frozen core, and on our test molecules r²SCAN's 2p shifts of Al, Si, P and S were on average 6 to 7% larger than all-electron PySCF's, by up to 0.6 eV, and some metals' were off by as large a share or more. A small shift whose initial- and final-state parts nearly cancel can be off by a larger one. A member with unlike atoms of an element gives the sort that its note names. Unless the quantity names an element, that atom can be of another element from one member to the next, as the one that binds comes first. Outside metals each face has its own zero, its vacuum level, so a change of binding energy between faces includes that of their potentials, and spectra wouldn't show it as it stands. Members can differ in their site and coverage, and their own records have the known errors."], "members": [{"member": "bare AlN(10-10)", "note": "1s of B in BF3, bonded to 3 F, and to N of the surface; counted from free BF3's B bonded to 3 F; its sort is unchecked against measurements", "r²SCAN": -3.74, "HSE06": -3.79, "PBEsol": -3.6}, {"member": "bare GaN(10-10)", "note": "1s of B in BF3, bonded to 3 F, and to N of the surface; counted from free BF3's B bonded to 3 F; its own record has a doubt; its sort is unchecked against measurements", "r²SCAN": -4.62, "HSE06": -4.69, "PBEsol": -4.5}], "agreement": {"margin": 0.1, "all methods": {"on_each_member's_sign": {"agree": 2, "disagree": 0}, "on_each_pair's_order": {"agree": 1, "disagree": 0}}, "HSE06 against r²SCAN": {"on_each_member's_sign": {"agree": 2, "disagree": 0}, "on_each_pair's_order": {"agree": 1, "disagree": 0}, "mean_difference": -0.06, "mean_absolute_difference_as_percent_of_the_mean_size": 1.4, "mean_absolute_difference_in_changes_between_members_as_percent_of_their_mean_size": 2.3}, "PBEsol against r²SCAN": {"on_each_member's_sign": {"agree": 2, "disagree": 0}, "on_each_pair's_order": {"agree": 1, "disagree": 0}, "mean_difference": 0.13, "mean_absolute_difference_as_percent_of_the_mean_size": 3.1, "mean_absolute_difference_in_changes_between_members_as_percent_of_their_mean_size": 2.3}}}, {"quantity": "F 1s binding energy from the clean face's vacuum level, in eV", "methods_and_checks": ["Plane-wave PAW DFT in VASP 6.6.1, as the difference of total energies with and without a core hole, corrected on a surface for the hole's periodic images. Each functional takes the same structure, which r²SCAN+rVV10 in our DFT code relaxed, mostly from a learned potential's proposal. Each element's binding energies are tied to one measured line, so the functionals' agreement on their size shows little, and it's their changes between members that test them. The runs have a frozen core, and on our test molecules r²SCAN's 2p shifts of Al, Si, P and S were on average 6 to 7% larger than all-electron PySCF's, by up to 0.6 eV, and some metals' were off by as large a share or more. A small shift whose initial- and final-state parts nearly cancel can be off by a larger one. A member with unlike atoms of an element gives the sort that its note names. Unless the quantity names an element, that atom can be of another element from one member to the next, as the one that binds comes first. Outside metals each face has its own zero, its vacuum level, so a change of binding energy between faces includes that of their potentials, and spectra wouldn't show it as it stands. Members can differ in their site and coverage, and their own records have the known errors."], "members": [{"member": "bare AlN(10-10)", "note": "1s of F in BF3, bonded to B, and to Al of the surface; its sort is unchecked against measurements", "r²SCAN": 692.01, "HSE06": 691.89, "PBEsol": 692.0}, {"member": "bare GaN(10-10)", "note": "1s of F in BF3, bonded to B, and to Ga of the surface; its own record has a doubt; its sort is unchecked against measurements", "r²SCAN": 690.79, "HSE06": 690.69, "PBEsol": 690.77}], "agreement": {"margin": 0.1, "all methods": {"on_each_member's_sign": {"agree": 2, "disagree": 0}, "on_each_pair's_order": {"agree": 1, "disagree": 0}}, "HSE06 against r²SCAN": {"on_each_member's_sign": {"agree": 2, "disagree": 0}, "on_each_pair's_order": {"agree": 1, "disagree": 0}, "mean_difference": -0.11, "mean_absolute_difference_as_percent_of_the_mean_size": 0.0, "mean_absolute_difference_in_changes_between_members_as_percent_of_their_mean_size": 1.6}, "PBEsol against r²SCAN": {"on_each_member's_sign": {"agree": 2, "disagree": 0}, "on_each_pair's_order": {"agree": 1, "disagree": 0}, "mean_difference": -0.015, "mean_absolute_difference_as_percent_of_the_mean_size": 0.0, "mean_absolute_difference_in_changes_between_members_as_percent_of_their_mean_size": 0.8}}}, {"quantity": "shift from free BF3's F bonded to B, in eV", "methods_and_checks": ["Plane-wave PAW DFT in VASP 6.6.1, as the difference of total energies with and without a core hole, corrected on a surface for the hole's periodic images. Each functional takes the same structure, which r²SCAN+rVV10 in our DFT code relaxed, mostly from a learned potential's proposal. Each element's binding energies are tied to one measured line, so the functionals' agreement on their size shows little, and it's their changes between members that test them. The runs have a frozen core, and on our test molecules r²SCAN's 2p shifts of Al, Si, P and S were on average 6 to 7% larger than all-electron PySCF's, by up to 0.6 eV, and some metals' were off by as large a share or more. A small shift whose initial- and final-state parts nearly cancel can be off by a larger one. A member with unlike atoms of an element gives the sort that its note names. Unless the quantity names an element, that atom can be of another element from one member to the next, as the one that binds comes first. Outside metals each face has its own zero, its vacuum level, so a change of binding energy between faces includes that of their potentials, and spectra wouldn't show it as it stands. Members can differ in their site and coverage, and their own records have the known errors."], "members": [{"member": "bare AlN(10-10)", "note": "1s of F in BF3, bonded to B, and to Al of the surface; counted from free BF3's F bonded to B; its sort is unchecked against measurements", "r²SCAN": -2.79, "HSE06": -2.92, "PBEsol": -2.78}, {"member": "bare GaN(10-10)", "note": "1s of F in BF3, bonded to B, and to Ga of the surface; counted from free BF3's F bonded to B; its own record has a doubt; its sort is unchecked against measurements", "r²SCAN": -4.02, "HSE06": -4.12, "PBEsol": -4.02}], "agreement": {"margin": 0.1, "all methods": {"on_each_member's_sign": {"agree": 2, "disagree": 0}, "on_each_pair's_order": {"agree": 1, "disagree": 0}}, "HSE06 against r²SCAN": {"on_each_member's_sign": {"agree": 2, "disagree": 0}, "on_each_pair's_order": {"agree": 1, "disagree": 0}, "mean_difference": -0.115, "mean_absolute_difference_as_percent_of_the_mean_size": 3.4, "mean_absolute_difference_in_changes_between_members_as_percent_of_their_mean_size": 2.4}, "PBEsol against r²SCAN": {"on_each_member's_sign": {"agree": 2, "disagree": 0}, "on_each_pair's_order": {"agree": 1, "disagree": 0}, "mean_difference": 0.005, "mean_absolute_difference_as_percent_of_the_mean_size": 0.1, "mean_absolute_difference_in_changes_between_members_as_percent_of_their_mean_size": 0.8}}}, {"quantity": "shift from the substrate's own line, of a surface atom that the species has changed, in eV", "methods_and_checks": ["Plane-wave PAW DFT in VASP 6.6.1, as the difference of total energies with and without a core hole, corrected on a surface for the hole's periodic images. Each functional takes the same structure, which r²SCAN+rVV10 in our DFT code relaxed, mostly from a learned potential's proposal. Each element's binding energies are tied to one measured line, so the functionals' agreement on their size shows little, and it's their changes between members that test them. The runs have a frozen core, and on our test molecules r²SCAN's 2p shifts of Al, Si, P and S were on average 6 to 7% larger than all-electron PySCF's, by up to 0.6 eV, and some metals' were off by as large a share or more. A small shift whose initial- and final-state parts nearly cancel can be off by a larger one. A member with unlike atoms of an element gives the sort that its note names. Unless the quantity names an element, that atom can be of another element from one member to the next, as the one that binds comes first. Outside metals each face has its own zero, its vacuum level, so a change of binding energy between faces includes that of their potentials, and spectra wouldn't show it as it stands. Members can differ in their site and coverage, and their own records have the known errors."], "members": [{"member": "bare AlN(10-10)", "note": "1s of surface N bonded to 3 Al, and to B of the species; its sort is unchecked against measurements", "r²SCAN": 0.81, "HSE06": 0.85, "PBEsol": 0.77}, {"member": "bare GaN(10-10)", "note": "2p3/2 of surface Ga bonded to 3 N, and to F of the species; its own record has a doubt; its sort is unchecked against measurements", "r²SCAN": 0.47, "HSE06": 0.52, "PBEsol": 0.44}], "agreement": {"margin": 0.1, "all methods": {"on_each_member's_sign": {"agree": 2, "disagree": 0}, "on_each_pair's_order": {"agree": 1, "disagree": 0}}, "HSE06 against r²SCAN": {"on_each_member's_sign": {"agree": 2, "disagree": 0}, "on_each_pair's_order": {"agree": 1, "disagree": 0}, "mean_difference": 0.045, "mean_absolute_difference_as_percent_of_the_mean_size": 7.0, "mean_absolute_difference_in_changes_between_members_as_percent_of_their_mean_size": 2.9}, "PBEsol against r²SCAN": {"on_each_member's_sign": {"agree": 2, "disagree": 0}, "on_each_pair's_order": {"agree": 1, "disagree": 0}, "mean_difference": -0.035, "mean_absolute_difference_as_percent_of_the_mean_size": 5.5, "mean_absolute_difference_in_changes_between_members_as_percent_of_their_mean_size": 2.9}}}]}